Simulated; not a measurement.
{"formula": "Cs2(SeH)I", "space_group": "P2_1/m", "property": "spin–orbit splittings at the band edges", "method": {"name": "r²SCAN with spin–orbit coupling", "program": "dft", "known_error": "In our tests on 11 semiconductors with no atom heavier than tellurium, r²SCAN's split-off energies were typically 5% under the measured ones (in Carrier and Wei, arXiv:cond-mat/0403409), while its gaps are usually too narrow, and its spin splittings have had only one test against measurement (Sakano et al., arXiv:1205.3005)."}, "notes": ["The bands, and so the gap, were made self-consistent with spin–orbit coupling, with no atom moved.", "The crystal has an inversion, which with time reversal keeps every level twofold, so no band's spins are split.", "The remaining notes are on the crystal's structure and ground state.", "The gap in r²SCAN+rVV10 is typically 20 to 30% too narrow, by our tests."], "caution": "The crystal's structure or ground state is in some doubt; see the notes after the results.", "structure": {"cell": {"a": 7.754, "b": 6.461, "c": 8.466, "beta": 123.15}, "sites": [["Cs", "2e", 0.2484, 0.25, 0.3609], ["Cs", "2e", 0.2505, 0.25, 0.8847], ["H", "2e", 0.7455, 0.25, 0.7125], ["Se", "2e", 0.7406, 0.25, 0.8843], ["I", "2e", 0.7594, 0.25, 0.3762]], "relaxed_in": "r²SCAN+rVV10", "starting_structure": "a calculated one from the Alexandria database"}, "values": {"r²SCAN_gap_without_the_coupling_eV": 3.52, "r²SCAN_gap_with_the_coupling_eV": 3.43, "valence_top_at": "Γ", "conduction_bottom_at": "Γ", "valence_spin_splitting_meV": 0, "valence_spin_splitting_coefficient_α_eV_Å": 0, "conduction_spin_splitting_meV": 0, "conduction_spin_splitting_coefficient_α_eV_Å": 0}, "ground_state": {"method": "r²SCAN+rVV10", "program": "dft", "energy_above_hull_meV_per_atom": 10, "magnetic_order": "none"}, "notes_on_the_results": {"notes": ["Without the coupling, neither edge is a threefold level that lies clear of the other bands, so no split-off energy is given.", "The remaining notes are on the crystal's structure and ground state.", "The crystal's relaxation moved far from the starting structure."]}, "run_times": {"this_property": ["r²SCAN single point, 2 runs (10 atoms): 9 s (30 k-points) and 20 s (96 k-points) on 4 vCPUs.", "r²SCAN single point with band energies (10 atoms, 30 k-points, bands at 75 k-points): 12 s on 16 vCPUs (Intel Xeon).", "r²SCAN single point with band energies, 3 runs (10 atoms, 30 k-points): from 10 s (bands at 8 k-points) to 15 s (bands at 6 k-points) on 4 vCPUs, summing to 36 s.", "r²SCAN+SOC single point with band energies (10 atoms, 30 k-points, with a search for the band edges over many further k-points): 10 s on 16 vCPUs (Intel Xeon).", "Together these used 10 vCPU-minutes."]}}